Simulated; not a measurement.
{"subject": "Diffusion of Mo along the Σ3 (112)[1-10] symmetric tilt boundary of Ir (fcc)", "series": ["Solutes and the host's own atoms diffusing along the Σ3 (112)[1-10] symmetric tilt boundary of Ir (fcc), in which the moving element changes", "Diffusion of Mo along grain boundaries of Ir (fcc), in which the boundary changes", "Diffusion of Mo along the Σ3 (112)[1-10] symmetric tilt boundary of metals, in which the host changes"], "method": "Plane-wave PAW r²SCAN in our DFT code, at a cutoff of 570 eV, with no spin–orbit coupling, zero-point energy, tunnelling or entropy. The periodic cell has 128 sites and one defect, 8.6 Å from its images. Its size is fixed, as are the atoms at its second boundary, 12.8 Å away. The perfect crystal's cell has 108 sites, and meshes that are about as dense. A learned potential proposed the defect's forms and the hops between them, some of several atoms at once, within about 4.5 Å of the boundary. An optimiser of ours then relaxed on r²SCAN's forces the forms that might be lowest, and the forms and saddles of the lowest routes, aiming at 0.03 eV/Å, on 5 k-points and with a Gaussian smearing of 0.25 eV. Those runs had no spin. It passed by those of the host's hops that the potential, corrected by the case's DFT results, put about 0.3 eV or more under their route's top. Hops in which atoms pass from site to site in a ring round the cell were left out. Each relaxed hop was traced from end to end, in steps that move no atom by more than about 1 Å, so a short one may have no points but its ends and its top. No frequencies were calculated. Each energy is a single point on 31 k-points, with a search for lower electronic states, extrapolated from a smearing of 0.15 eV. There the program solves a few k-points and interpolates to the rest, and the search's trials take a coarser mesh. The other methods are such single points on r²SCAN's deciding structures, on 31 k-points, scaled to their own volume of Ir: PBEsol (330 eV, lengths × 0.9959) and RPBE (330 eV, lengths × 1.011). Lengths, charges and moments are r²SCAN's. A route is a chain of hops that carries Mo on without end, at least partly along the named direction, and its migration barrier is its highest point over that defect's lowest form. A guest and its vacancy or extra atom travel together, within about half the cell's width, so routes on which they part are left out. Each activation energy counts from the lowest state in its own cell, so where the boundary binds the mover it can have a higher one than the crystal and still carry more. An activation energy adds the cost of forming that defect from the lowest state of Mo in the same cell, with the host's atoms taken from or given to the perfect crystal.", "known_errors": "In random cases without a gap, a second search, twice as hard and on another potential, changed the easiest direction's value by 0.03 eV on average (2% of the mean value), and by over 0.1 eV in 4 of 32, and the other direction's by 0.02 eV on average (1% of the mean value), and by over 0.1 eV in 3 of 32. In tests, mostly of metals' grain boundaries, a new search in a cell of about twice the area changed the easiest direction's value by 0.15 eV on average (8% of the mean value), and by over 0.1 eV in 7 of 12, and the other direction's by 0.13 eV on average (6% of the mean value), and by over 0.1 eV in 3 of 11. One ordered boundary or interface at 0 K isn't a real one, which is more disordered and has many routes.", "lab_check": "This sort missed its lab check, of activation energies in metals. Differences between guests in one metal were off by 0.41 eV, or 148% of their measured size. Differences between metals' self-diffusion were off by 0.50 eV, or 54% of their measured size. Most guests' measurements are of the triple product, which includes segregation, and were compared with the route's top over the guest in the perfect crystal. The median of three of our higher-energy boundaries stood for a polycrystal. Each was taken in its easiest direction, though a real polycrystal needs the harder ones too.", "clean_boundary": {"method": "r²SCAN", "crystal": "fcc", "sigma": 3, "disorientation_deg": 60.0, "energy_J_m2": 0.97, "excess_volume_A": 0.23, "work_of_separation_J_m2": 4.98, "roomiest_hole_radius_A": 2.07, "roomiest_hole_radius_in_the_bulk_A": 1.92, "repeat_in_coincidence_cells": 1, "found_by": "A search of 2,336 trials on interatomic potentials, ranked by the learned PET-MAD, varied the grains' slide, the boundary's number of atoms and its repeat, at the crystal's composition. r²SCAN relaxed the lowest candidates, and this is the lowest of those that ended soundly, or the simplest that ties with it."}, "in_the_perfect_crystal": [{"defect": "Mo on a site", "searched": {"PET-MAD": {"starts": 5, "forms": 1}, "r²SCAN": {"forms": 1}}, "forms": [{"form": "A", "Mo": {"neighbours_A": {"Ir": [2.7, 2.7, 2.7, 2.7, 2.7, 2.7, 2.7, 2.7, 2.7, 2.7, 2.7, 2.71]}, "next_atom_beyond_those_A": 3.84, "Voronoi_volume_A3": 14.0, "from_the_nearest_Ir_site_A": 0.0, "Bader_charge_e": 1.23}, "over_the_lowest_form_eV": {"r²SCAN": 0.0}}], "lowest_form_over_the_lowest_state_of_Mo_here_eV": {"r²SCAN": 0.0, "PBEsol": 0.0, "RPBE": 0.0}}, {"defect": "Mo in place of Ir, with one Ir vacancy", "searched": {"PET-MAD": {"starts": 20, "forms": 6, "paths": 12}, "r²SCAN": {"forms": 4, "paths": 2}}, "forms": [{"form": "A", "Mo": {"neighbours_A": {"Ir": [2.68, 2.68, 2.68, 2.68, 2.71, 2.71, 2.71, 2.72, 2.72, 2.72, 2.72, 2.76]}, "next_atom_beyond_those_A": 3.82, "Voronoi_volume_A3": 14.0, "from_the_nearest_Ir_site_A": 0.04, "Bader_charge_e": 1.24}, "emptiest_Ir_site_before_it_was_emptied": {"neighbours_A": {"Ir": [2.72, 2.72, 2.72, 2.72, 2.72, 2.72, 2.72, 2.72, 2.72, 2.72, 2.72, 2.72]}, "next_atom_beyond_those_A": 3.84, "Voronoi_volume_A3": 14.2}, "nearest_atom_to_that_site_now_A": 2.68, "Mo_to_that_A": 5.39, "over_the_lowest_form_eV": {"r²SCAN": 0.0}}, {"form": "B", "Mo": {"neighbours_A": {"Ir": [2.7, 2.7, 2.7, 2.7, 2.7, 2.7, 2.7, 2.71, 2.71, 2.71, 2.71, 2.71]}, "next_atom_beyond_those_A": 3.84, "Voronoi_volume_A3": 14.0, "from_the_nearest_Ir_site_A": 0.0, "Bader_charge_e": 1.23}, "emptiest_Ir_site_before_it_was_emptied": {"neighbours_A": {"Ir": [2.72, 2.72, 2.72, 2.72, 2.72, 2.72, 2.72, 2.72, 2.72, 2.72, 2.72, 2.72]}, "next_atom_beyond_those_A": 3.84, "Voronoi_volume_A3": 14.2}, "nearest_atom_to_that_site_now_A": 2.66, "Mo_to_that_A": 7.19, "over_the_lowest_form_eV": {"r²SCAN": 0.05}}, {"form": "C", "Mo": {"neighbours_A": {"Ir": [2.66, 2.66, 2.66, 2.66, 2.69, 2.69, 2.71, 2.73, 2.73, 2.73, 2.73]}, "next_atom_beyond_those_A": 3.77, "Voronoi_volume_A3": 15.0, "from_the_nearest_Ir_site_A": 0.05, "Bader_charge_e": 1.23}, "emptiest_Ir_site_before_it_was_emptied": {"neighbours_A": {"Ir": [2.72, 2.72, 2.72, 2.72, 2.72, 2.72, 2.72, 2.72, 2.72, 2.72, 2.72, 2.72]}, "next_atom_beyond_those_A": 3.84, "Voronoi_volume_A3": 14.2}, "nearest_atom_to_that_site_now_A": 2.67, "Mo_to_that_A": 2.67, "over_the_lowest_form_eV": {"r²SCAN": 0.25}}], "lowest_form_over_the_lowest_state_of_Mo_here_eV": {"r²SCAN": 1.59, "PBEsol": 1.84, "RPBE": 1.51}, "main_hops": [{"hop": 1, "between_forms": ["C", "C"], "atoms_that_move_A": [["Mo", 2.61]], "Mo_at_the_top": {"neighbours_A": {"Ir": [2.46, 2.46, 2.46, 2.46, 2.94, 2.95, 2.95, 2.95]}, "next_atom_beyond_those_A": 3.58, "Voronoi_volume_A3": 17.7, "Bader_charge_e": 1.22, "moment_muB": 0.59}, "top_over_its_two_ends_eV": {"r²SCAN": [2.79, 2.79]}, "top_over_the_lowest_form_eV": {"r²SCAN": 3.04}}], "lowest_route_in_any_direction": {"hops_in_a_repeat": 5, "repeat_A": 2.72, "highest_hop": 1, "migration_barrier_eV": {"r²SCAN": 3.04, "PBEsol": 3.13, "RPBE": 2.86}}}, {"defect": "Mo as an interstitial, or on a site beside an interstitial Ir atom", "not_calculated": "The learned potential put this defect's forms, and any routes that it found, over 1 eV above another's."}], "at_the_boundary": [{"defect": "Mo on a site", "searched": {"PET-MAD": {"starts": 22, "forms": 6}, "r²SCAN": {"forms": 3}}, "forms": [{"form": "A", "Mo": {"height_A": 4.36, "neighbours_A": {"Ir": [2.67, 2.67, 2.67, 2.7, 2.7, 2.71, 2.71, 2.73, 2.73, 2.74, 2.74, 2.78]}, "next_atom_beyond_those_A": 3.71, "Voronoi_volume_A3": 14.1, "from_the_nearest_Ir_site_A": 0.04, "Bader_charge_e": 1.23}, "over_the_lowest_form_eV": {"r²SCAN": 0.0}}], "lowest_form_over_the_lowest_state_of_Mo_here_eV": {"r²SCAN": 0.0, "PBEsol": 0.0, "RPBE": 0.0}}, {"defect": "Mo in place of Ir, with one Ir vacancy", "searched": {"PET-MAD": {"starts": 148, "forms": 131, "paths": 321}, "r²SCAN": {"forms": 16, "paths": 9, "further_tops_looked_at": 4}}, "forms": [{"form": "A", "Mo": {"height_A": 4.36, "neighbours_A": {"Ir": [2.66, 2.66, 2.67, 2.71, 2.71, 2.73, 2.73, 2.74, 2.74, 2.75, 2.75, 2.78]}, "next_atom_beyond_those_A": 3.71, "Voronoi_volume_A3": 14.2, "from_the_nearest_Ir_site_A": 0.03, "Bader_charge_e": 1.25}, "emptiest_Ir_site_before_it_was_emptied": {"height_A": 4.39, "neighbours_A": {"Ir": [2.69, 2.69, 2.7, 2.72, 2.72, 2.72, 2.72, 2.72, 2.72, 2.74, 2.74, 2.78]}, "next_atom_beyond_those_A": 3.75, "Voronoi_volume_A3": 14.3}, "nearest_atom_to_that_site_now_A": 2.65, "Mo_to_that_A": 5.44, "over_the_lowest_form_eV": {"r²SCAN": 0.0}}, {"form": "B", "Mo": {"height_A": 3.68, "neighbours_A": {"Ir": [2.67, 2.67, 2.68, 2.68, 2.7, 2.7, 2.7, 2.74, 2.74, 2.74, 2.75, 2.76]}, "next_atom_beyond_those_A": 3.77, "Voronoi_volume_A3": 14.1, "from_the_nearest_Ir_site_A": 0.02, "Bader_charge_e": 1.24}, "emptiest_Ir_site_before_it_was_emptied": {"height_A": 3.7, "neighbours_A": {"Ir": [2.69, 2.69, 2.69, 2.69, 2.7, 2.7, 2.7, 2.72, 2.72, 2.75, 2.75, 2.8]}, "next_atom_beyond_those_A": 3.77, "Voronoi_volume_A3": 14.2}, "nearest_atom_to_that_site_now_A": 2.64, "Mo_to_that_A": 5.44, "over_the_lowest_form_eV": {"r²SCAN": 0.01}}, {"form": "C", "Mo": {"height_A": 1.96, "neighbours_A": {"Ir": [2.67, 2.67, 2.68, 2.71, 2.72, 2.72, 2.72, 2.73, 2.74, 2.74, 2.83]}, "next_atom_beyond_those_A": 3.74, "Voronoi_volume_A3": 15.1, "from_the_nearest_Ir_site_A": 0.06, "Bader_charge_e": 1.2}, "emptiest_Ir_site_before_it_was_emptied": {"height_A": 1.37, "neighbours_A": {"Ir": [2.62, 2.62, 2.67, 2.69, 2.69, 2.69, 2.69, 2.69, 2.69, 2.72, 2.72]}, "next_atom_beyond_those_A": 3.75, "Voronoi_volume_A3": 14.3}, "nearest_atom_to_that_site_now_A": 2.52, "Mo_to_that_A": 3.75, "over_the_lowest_form_eV": {"r²SCAN": 0.64}}, {"form": "D", "Mo": {"height_A": 1.94, "neighbours_A": {"Ir": [2.66, 2.69, 2.69, 2.7, 2.74, 2.74, 2.75, 2.75, 2.75, 2.75, 2.88]}, "next_atom_beyond_those_A": 3.66, "Voronoi_volume_A3": 15.4, "from_the_nearest_Ir_site_A": 0.11, "Bader_charge_e": 1.2}, "emptiest_Ir_site_before_it_was_emptied": {"height_A": 1.37, "neighbours_A": {"Ir": [2.62, 2.62, 2.67, 2.69, 2.69, 2.69, 2.69, 2.69, 2.69, 2.72, 2.72]}, "next_atom_beyond_those_A": 3.75, "Voronoi_volume_A3": 14.3}, "nearest_atom_to_that_site_now_A": 2.54, "Mo_to_that_A": 4.58, "over_the_lowest_form_eV": {"r²SCAN": 0.65}}, {"form": "E", "Mo": {"height_A": 1.96, "neighbours_A": {"Ir": [2.67, 2.69, 2.69, 2.71, 2.72, 2.72, 2.74, 2.74, 2.74, 2.76, 2.85]}, "next_atom_beyond_those_A": 3.72, "Voronoi_volume_A3": 15.3, "from_the_nearest_Ir_site_A": 0.06, "Bader_charge_e": 1.21}, "emptiest_Ir_site_before_it_was_emptied": {"height_A": 0.54, "neighbours_A": {"Ir": [2.62, 2.62, 2.67, 2.67, 2.69, 2.69, 2.69, 2.72, 2.72, 2.77]}, "next_atom_beyond_those_A": 3.5, "Voronoi_volume_A3": 15.2}, "nearest_atom_to_that_site_now_A": 2.55, "Mo_to_that_A": 3.79, "over_the_lowest_form_eV": {"r²SCAN": 0.7}}, {"form": "F", "Mo": {"height_A": 2.0, "neighbours_A": {"Ir": [2.63, 2.63, 2.71, 2.71, 2.72, 2.72, 2.75, 2.76, 2.76, 2.8]}, "next_atom_beyond_those_A": 3.72, "Voronoi_volume_A3": 16.7, "from_the_nearest_Ir_site_A": 0.06, "Bader_charge_e": 1.2}, "emptiest_Ir_site_before_it_was_emptied": {"height_A": 0.54, "neighbours_A": {"Ir": [2.62, 2.62, 2.67, 2.67, 2.69, 2.69, 2.69, 2.72, 2.72, 2.77]}, "next_atom_beyond_those_A": 3.5, "Voronoi_volume_A3": 15.2}, "nearest_atom_to_that_site_now_A": 2.54, "Mo_to_that_A": 2.64, "over_the_lowest_form_eV": {"r²SCAN": 0.75}}, {"form": "G", "Mo": {"height_A": 0.57, "neighbours_A": {"Ir": [2.61, 2.62, 2.62, 2.62, 2.63, 2.63, 2.73, 2.73, 2.79]}, "next_atom_beyond_those_A": 3.45, "Voronoi_volume_A3": 16.8, "from_the_nearest_Ir_site_A": 0.05, "Bader_charge_e": 1.22}, "emptiest_Ir_site_before_it_was_emptied": {"height_A": 2.01, "neighbours_A": {"Ir": [2.69, 2.69, 2.69, 2.72, 2.72, 2.72, 2.72, 2.74, 2.74, 2.77, 2.8]}, "next_atom_beyond_those_A": 3.81, "Voronoi_volume_A3": 15.3}, "nearest_atom_to_that_site_now_A": 2.65, "Mo_to_that_A": 2.72, "over_the_lowest_form_eV": {"r²SCAN": 0.76}}, {"form": "H", "Mo": {"height_A": 1.97, "neighbours_A": {"Ir": [2.66, 2.68, 2.7, 2.7, 2.71, 2.71, 2.74, 2.75, 2.77, 2.85]}, "next_atom_beyond_those_A": 3.69, "Voronoi_volume_A3": 16.8, "from_the_nearest_Ir_site_A": 0.08, "Bader_charge_e": 1.2}, "emptiest_Ir_site_before_it_was_emptied": {"height_A": 2.01, "neighbours_A": {"Ir": [2.69, 2.69, 2.69, 2.72, 2.72, 2.72, 2.72, 2.74, 2.74, 2.77, 2.8]}, "next_atom_beyond_those_A": 3.81, "Voronoi_volume_A3": 15.3}, "nearest_atom_to_that_site_now_A": 2.64, "Mo_to_that_A": 2.69, "over_the_lowest_form_eV": {"r²SCAN": 0.76}}, {"form": "I", "Mo": {"height_A": 1.32, "neighbours_A": {"Ir": [2.56, 2.56, 2.63, 2.63, 2.69, 2.69, 2.73, 2.99]}, "next_atom_beyond_those_A": 3.65, "Voronoi_volume_A3": 18.5, "from_the_nearest_Ir_site_A": 1.54, "Bader_charge_e": 1.19}, "emptiest_Ir_site_before_it_was_emptied": {"height_A": 2.01, "neighbours_A": {"Ir": [2.69, 2.69, 2.69, 2.72, 2.72, 2.72, 2.72, 2.74, 2.74, 2.77, 2.8]}, "next_atom_beyond_those_A": 3.81, "Voronoi_volume_A3": 15.3}, "nearest_atom_to_that_site_now_A": 1.55, "Mo_to_that_A": 1.55, "over_the_lowest_form_eV": {"r²SCAN": 1.48}}, {"form": "J", "Mo": {"height_A": 1.98, "neighbours_A": {"Ir": [2.57, 2.66, 2.68, 2.7, 2.7, 2.72, 2.72, 2.72, 2.74, 2.74, 2.8]}, "next_atom_beyond_those_A": 3.7, "Voronoi_volume_A3": 14.8, "from_the_nearest_Ir_site_A": 0.08, "Bader_charge_e": 1.23}, "emptiest_Ir_site_before_it_was_emptied": {"height_A": 0.54, "neighbours_A": {"Ir": [2.62, 2.62, 2.67, 2.67, 2.69, 2.69, 2.69, 2.72, 2.72, 2.77]}, "next_atom_beyond_those_A": 3.5, "Voronoi_volume_A3": 15.2}, "nearest_atom_to_that_site_now_A": 1.57, "Mo_to_that_A": 2.76, "host_atoms_well_off_their_sites": 1, "over_the_lowest_form_eV": {"r²SCAN": 1.87}}], "lowest_form_over_the_lowest_state_of_Mo_here_eV": {"r²SCAN": 1.45, "PBEsol": 1.72, "RPBE": 1.39}, "main_hops": [{"hop": 1, "between_forms": ["G", "F"], "atoms_that_move_A": [["Mo", 2.66]], "Mo_at_the_top": {"height_A": 0.8, "neighbours_A": {"Ir": [2.58, 2.58, 2.59, 2.59, 2.8, 2.8, 2.83]}, "next_atom_beyond_those_A": 3.24, "Voronoi_volume_A3": 18.3, "Bader_charge_e": 1.19}, "top_over_its_two_ends_eV": {"r²SCAN": [0.71, 0.72]}, "top_over_the_lowest_form_eV": {"r²SCAN": 1.47}}, {"hop": 2, "between_forms": ["H", "I"], "atoms_that_move_A": [["Mo", 1.5]], "Mo_at_the_top": {"height_A": 1.59, "neighbours_A": {"Ir": [2.54, 2.56, 2.59, 2.69, 2.73, 2.94, 3.04, 3.1, 3.17]}, "next_atom_beyond_those_A": 3.25, "Voronoi_volume_A3": 18.5, "Bader_charge_e": 1.2}, "top_over_its_two_ends_eV": {"r²SCAN": [1.1, 0.38]}, "top_over_the_lowest_form_eV": {"r²SCAN": 1.86}}, {"hop": 3, "between_forms": ["one that isn't listed", "J"], "atoms_that_move_A": [["Ir", 1.36]], "Ir_at_the_top": {"height_A": 0.57, "neighbours_A": {"Ir": [2.46, 2.55, 2.62, 2.69, 2.69], "Mo": [2.63]}, "next_atom_beyond_those_A": 3.02, "Voronoi_volume_A3": 17.6, "Bader_charge_e": -0.07}, "top_over_the_lowest_form_eV": {"r²SCAN": 1.93}}, {"hop": 4, "between_forms": ["J", "C"], "atoms_that_move_A": [["Ir", 1.51]], "Ir_at_the_top": {"height_A": 0.37, "neighbours_A": {"Ir": [2.5, 2.54, 2.59, 2.77, 2.77], "Mo": [2.51]}, "next_atom_beyond_those_A": 3.13, "Voronoi_volume_A3": 18.0, "Bader_charge_e": -0.08}, "top_over_its_two_ends_eV": {"r²SCAN": [0.11, 1.35]}, "top_over_the_lowest_form_eV": {"r²SCAN": 1.98}}, {"hop": 5, "between_forms": ["one that isn't listed", "one that isn't listed"], "atoms_that_move_A": [["Ir", 1.6]], "Ir_at_the_top": {"height_A": 1.67, "neighbours_A": {"Ir": [2.54, 2.55, 2.62, 2.71], "Mo": [2.68]}, "next_atom_beyond_those_A": 3.02, "Voronoi_volume_A3": 18.6, "Bader_charge_e": -0.06}, "top_over_the_lowest_form_eV": {"r²SCAN": 2.14}}, {"hop": 6, "between_forms": ["E", "D"], "atoms_that_move_A": [["Ir", 2.59]], "Ir_at_the_top": {"height_A": 0.61, "neighbours_A": {"Ir": [2.47, 2.52, 2.61, 2.67, 2.72, 2.78]}, "next_atom_beyond_those_A": 3.07, "Voronoi_volume_A3": 17.8, "Bader_charge_e": 0.05}, "top_over_its_two_ends_eV": {"r²SCAN": [1.47, 1.52]}, "top_over_the_lowest_form_eV": {"r²SCAN": 2.17}}, {"hop": 7, "between_forms": ["D", "F"], "atoms_that_move_A": [["Ir", 2.52]], "Ir_at_the_top": {"height_A": 0.61, "neighbours_A": {"Ir": [2.47, 2.52, 2.62, 2.67, 2.71, 2.79, 3.04]}, "next_atom_beyond_those_A": 3.17, "Voronoi_volume_A3": 17.7, "Bader_charge_e": 0.05}, "top_over_its_two_ends_eV": {"r²SCAN": [1.52, 1.42]}, "top_over_the_lowest_form_eV": {"r²SCAN": 2.17}}], "lowest_route_along_[1-10]": {"hops_in_a_repeat": 10, "repeat_A": {"[1-10]": 2.72, "[11-1]": 0.0}, "highest_hop": 4, "migration_barrier_eV": {"r²SCAN": 1.98, "PBEsol": 1.92, "RPBE": 1.77}}, "lowest_route_along_[11-1]": {"hops_in_a_repeat": 32, "repeat_A": {"[1-10]": 0.0, "[11-1]": 6.66}, "highest_hop": 7, "migration_barrier_eV": {"r²SCAN": 2.17, "PBEsol": 2.07, "RPBE": 1.94}}}, {"defect": "Mo as an interstitial, or on a site beside an interstitial Ir atom", "not_calculated": "The learned potential put this defect's forms, and any routes that it found, over 1 eV above another's."}], "result": {"in the perfect crystal": {"carried_in_r²SCAN_by": "Mo in place of Ir, with one Ir vacancy", "activation_energy_eV": {"r²SCAN": 4.63, "PBEsol": 4.96, "RPBE": 4.37}}, "along [1-10]": {"carried_in_r²SCAN_by": "Mo in place of Ir, with one Ir vacancy", "activation_energy_eV": {"r²SCAN": 3.43, "PBEsol": 3.64, "RPBE": 3.16}}, "along [11-1]": {"carried_in_r²SCAN_by": "Mo in place of Ir, with one Ir vacancy", "activation_energy_eV": {"r²SCAN": 3.62, "PBEsol": 3.79, "RPBE": 3.33}}, "segregation_energy_eV_negative_if_bound": {"r²SCAN": -0.05, "PBEsol": -0.05, "RPBE": -0.05}, "easiest_top_over_the_lowest_state_in_the_perfect_crystal_eV": {"r²SCAN": 3.38, "PBEsol": 3.59, "RPBE": 3.11}, "easiest_direction_less_the_perfect_crystal_eV": {"r²SCAN": -1.2, "PBEsol": -1.32, "RPBE": -1.21}, "agreement": "The methods agree on the sign. In r²SCAN, PBEsol and RPBE the activation energy is lower along the boundary. They span 0.12 eV, or 9% of the largest.", "with_the_segregation_energy_counted": {"about": "That difference plus the segregation energy is the change in the activation energy of the flux of Mo, while it's dilute and in equilibrium with the perfect crystal. A strongly bound one soon fills its sites, and then gains less.", "easiest_direction_less_the_perfect_crystal_eV": {"r²SCAN": -1.25, "PBEsol": -1.38, "RPBE": -1.26}, "agreement": "The methods agree on the sign. In r²SCAN, PBEsol and RPBE that flux has a lower activation energy along the boundary. They span 0.13 eV, or 9% of the largest."}, "second_code": "On the same structures and the relaxations' k-points, r²SCAN gives the easiest route a migration barrier of 2.00 eV in our DFT code and 2.00 eV in VASP, 0% apart.", "log10_rates": {"about": "The common logarithm of (kT/h) exp(−E/kT), per second, with that activation energy as E. The prefactor is assumed, and entropies and correlation are left out, so it may be off by a few powers of ten.", "at_100_C": {"easiest direction": {"r²SCAN": -33.4, "PBEsol": -36.3, "RPBE": -29.8, "spread": 6.5}, "perfect crystal": {"r²SCAN": -49.6, "PBEsol": -54.1, "RPBE": -46.1, "spread": 8.0}}, "at_400_C": {"easiest direction": {"r²SCAN": -12.5, "PBEsol": -14.1, "RPBE": -10.5, "spread": 3.6}, "perfect crystal": {"r²SCAN": -21.5, "PBEsol": -24.0, "RPBE": -19.6, "spread": 4.4}}}}, "structures": {"of": "Mo in place of Ir, with one Ir vacancy, at the boundary, relaxed in r²SCAN", "cell_A": [[5.4376, 6.6597, 0.0], [-5.4376, 6.6597, 0.0], [0.0, 0.0, 25.5687]], "boundary_at_z_A": 12.78, "symbols": "Ir Ir Ir Ir Ir Ir Ir Ir Ir Ir Ir Ir Ir Ir Ir Ir Ir Ir Ir Ir Ir Ir Ir Ir Ir Ir Ir Ir Ir Ir Ir Ir Ir Ir Ir Ir Ir Ir Ir Ir Ir Ir Ir Ir Ir Ir Ir Ir Ir Ir Ir Ir Ir Ir Ir Ir Ir Ir Ir Ir Ir Ir Ir Ir Ir Ir Ir Ir Ir Ir Ir Ir Ir Ir Ir Ir Ir Ir Ir Ir Ir Ir Ir Ir Ir Ir Ir Ir Ir Ir Ir Ir Ir Ir Ir Ir Ir Ir Ir Ir Ir Ir Ir Ir Ir Ir Ir Ir Ir Ir Ir Ir Ir Ir Ir Ir Ir Ir Ir Ir Ir Ir Ir Ir Ir Ir Mo", "lowest_form_A": [[-0.68, 8.27, 0.54], [-2.04, 12.76, 1.37], [-2.04, 9.43, 24.2], [-0.68, 11.6, 25.03], [2.04, 1.61, 0.54], [0.68, 6.1, 1.37], [0.68, 2.77, 24.2], [2.04, 4.94, 25.03], [2.04, 8.27, 0.54], [0.68, 12.76, 1.37], [0.68, 9.43, 24.2], [2.04, 11.6, 25.03], [4.76, 8.27, 0.54], [3.4, 12.76, 1.37], [3.4, 9.43, 24.2], [4.76, 11.6, 25.03], [-0.68, 10.52, 2.01], [-2.04, 8.32, 2.85], [-0.68, 12.77, 3.7], [-2.04, 10.54, 4.4], [-0.68, 8.3, 5.24], [-2.04, 12.78, 6.04], [-0.68, 10.55, 6.75], [-2.03, 8.31, 7.57], [-2.04, 10.57, 9.07], [-0.68, 8.32, 9.9], [-2.06, 12.8, 10.76], [-0.68, 10.54, 11.39], [-2.04, 8.4, 12.23], [-2.04, 11.7, 13.31], [-0.68, 7.21, 14.13], [-2.04, 9.45, 14.79], [-0.68, 11.65, 15.62], [-2.04, 7.22, 16.47], [-0.68, 9.44, 17.17], [-2.04, 11.65, 17.99], [-0.68, 7.2, 18.81], [-2.04, 9.44, 19.53], [-0.68, 11.65, 20.34], [-2.04, 7.2, 21.16], [-0.68, 9.42, 21.87], [-2.04, 11.65, 22.72], [-0.68, 7.19, 23.55], [2.04, 3.86, 2.0], [0.68, 1.66, 2.84], [2.02, 6.1, 3.69], [0.68, 3.88, 4.39], [2.04, 1.67, 5.23], [0.67, 6.11, 6.06], [2.04, 3.9, 6.75], [0.67, 1.66, 7.57], [2.01, 6.12, 8.39], [0.66, 3.93, 9.07], [2.04, 1.64, 9.93], [0.65, 6.15, 10.73], [2.03, 3.89, 11.39], [0.68, 1.74, 12.23], [0.68, 5.05, 13.31], [2.03, 0.55, 14.14], [0.68, 2.79, 14.78], [2.04, 4.99, 15.61], [0.68, 0.56, 16.47], [2.04, 2.78, 17.17], [0.68, 4.99, 17.99], [2.04, 0.54, 18.81], [0.68, 2.78, 19.53], [2.04, 4.99, 20.35], [0.68, 0.55, 21.16], [2.04, 2.76, 21.87], [0.68, 4.99, 22.72], [2.04, 0.53, 23.55], [2.04, 10.52, 2.0], [0.68, 8.32, 2.85], [2.05, 12.76, 3.69], [0.68, 10.54, 4.4], [2.04, 8.33, 5.23], [0.67, 12.78, 6.04], [2.04, 10.56, 6.75], [0.67, 8.31, 7.57], [2.06, 12.78, 8.39], [0.68, 10.57, 9.07], [2.03, 8.3, 9.93], [0.69, 12.8, 10.76], [2.04, 10.55, 11.39], [0.67, 8.4, 12.23], [0.67, 11.7, 13.31], [2.04, 7.21, 14.14], [0.68, 9.45, 14.79], [2.03, 11.65, 15.61], [0.68, 7.22, 16.47], [2.04, 9.44, 17.17], [0.68, 11.65, 17.99], [2.04, 7.2, 18.81], [0.68, 9.44, 19.53], [2.04, 11.65, 20.35], [0.68, 7.2, 21.16], [2.04, 9.42, 21.87], [0.68, 11.65, 22.72], [2.04, 7.19, 23.55], [4.76, 10.52, 2.02], [3.4, 8.32, 2.84], [4.76, 12.75, 3.7], [3.4, 10.54, 4.39], [4.76, 8.33, 5.23], [3.4, 12.77, 6.06], [4.76, 10.56, 6.76], [3.4, 8.32, 7.57], [3.41, 10.59, 9.07], [4.75, 8.32, 9.92], [3.42, 12.81, 10.73], [4.75, 10.58, 11.38], [3.39, 8.4, 12.23], [3.39, 11.71, 13.31], [4.75, 7.21, 14.13], [3.4, 9.45, 14.78], [4.75, 11.65, 15.61], [3.4, 7.22, 16.47], [4.76, 9.44, 17.17], [3.4, 11.65, 17.99], [4.76, 7.2, 18.81], [3.4, 9.44, 19.53], [4.76, 11.65, 20.34], [3.4, 7.2, 21.16], [4.76, 9.42, 21.87], [3.4, 11.65, 22.72], [4.76, 7.19, 23.56], [-0.68, 12.77, 8.42]], "top_of_the_easiest_route_A": [[-0.68, 8.27, 0.54], [-2.04, 12.76, 1.37], [-2.04, 9.43, 24.2], [-0.68, 11.6, 25.03], [2.04, 1.61, 0.54], [0.68, 6.1, 1.37], [0.68, 2.77, 24.2], [2.04, 4.94, 25.03], [2.04, 8.27, 0.54], [0.68, 12.76, 1.37], [0.68, 9.43, 24.2], [2.04, 11.6, 25.03], [4.76, 8.27, 0.54], [3.4, 12.76, 1.37], [3.4, 9.43, 24.2], [4.76, 11.6, 25.03], [-0.68, 10.52, 2.02], [-2.03, 8.32, 2.84], [-0.68, 12.76, 3.7], [-2.03, 10.54, 4.41], [-0.67, 8.33, 5.22], [-2.03, 12.78, 6.04], [-0.67, 10.54, 6.76], [-2.02, 8.31, 7.59], [-0.66, 12.77, 8.39], [-2.02, 10.57, 9.12], [-0.66, 8.32, 9.98], [-0.67, 10.54, 11.45], [-2.02, 8.41, 12.26], [-0.71, 7.19, 14.15], [-2.06, 9.42, 14.84], [-0.73, 11.64, 15.59], [-2.05, 7.22, 16.48], [-0.7, 9.43, 17.16], [-2.07, 11.64, 17.98], [-0.69, 7.2, 18.81], [-2.05, 9.43, 19.53], [-0.7, 11.64, 20.34], [-2.04, 7.2, 21.15], [-0.69, 9.42, 21.87], [-2.04, 11.65, 22.72], [-0.68, 7.19, 23.55], [2.04, 3.86, 2.02], [0.68, 1.66, 2.85], [2.05, 6.1, 3.7], [0.69, 3.88, 4.41], [2.06, 1.67, 5.23], [0.68, 6.11, 6.02], [2.06, 3.88, 6.77], [0.7, 1.67, 7.59], [2.08, 6.11, 8.43], [0.72, 3.92, 9.12], [2.06, 1.68, 9.97], [0.72, 6.13, 10.8], [2.09, 3.94, 11.51], [0.69, 1.73, 12.26], [0.53, 4.99, 13.37], [2.03, 0.55, 14.16], [0.67, 2.78, 14.8], [2.02, 4.99, 15.6], [0.66, 0.55, 16.48], [2.02, 2.77, 17.18], [0.67, 4.98, 17.98], [2.02, 0.55, 18.81], [0.66, 2.77, 19.54], [2.02, 4.99, 20.34], [0.66, 0.54, 21.15], [2.03, 2.75, 21.87], [0.67, 4.99, 22.72], [2.03, 0.53, 23.55], [2.04, 10.52, 2.02], [0.69, 8.32, 2.85], [2.05, 12.76, 3.7], [0.68, 10.54, 4.41], [2.05, 8.33, 5.23], [0.71, 12.78, 6.02], [2.04, 10.54, 6.78], [0.7, 8.32, 7.59], [2.06, 12.78, 8.4], [0.68, 10.57, 9.12], [2.05, 8.32, 9.98], [0.68, 12.79, 10.78], [2.03, 10.53, 11.42], [0.76, 8.33, 12.34], [0.65, 11.71, 13.32], [2.78, 6.05, 13.16], [0.66, 9.44, 14.8], [2.01, 11.63, 15.62], [0.68, 7.2, 16.42], [2.02, 9.4, 17.15], [0.65, 11.64, 17.98], [2.02, 7.19, 18.79], [0.67, 9.43, 19.52], [2.01, 11.64, 20.33], [0.67, 7.2, 21.16], [2.03, 9.42, 21.87], [0.67, 11.65, 22.72], [2.03, 7.19, 23.56], [4.76, 10.52, 2.02], [3.41, 8.32, 2.85], [4.76, 12.75, 3.7], [3.41, 10.54, 4.41], [4.77, 8.33, 5.23], [3.42, 12.77, 6.05], [4.78, 10.54, 6.78], [3.41, 8.32, 7.58], [4.79, 12.78, 8.41], [3.41, 10.56, 9.11], [4.78, 8.33, 9.96], [3.42, 12.8, 10.78], [4.75, 10.54, 11.41], [3.41, 8.41, 12.29], [3.33, 11.7, 13.32], [4.8, 7.22, 14.18], [3.36, 9.44, 14.83], [4.74, 11.65, 15.64], [3.37, 7.19, 16.4], [4.73, 9.42, 17.18], [3.38, 11.66, 18.0], [4.74, 7.19, 18.8], [3.38, 9.43, 19.52], [4.74, 11.64, 20.33], [3.38, 7.2, 21.17], [4.74, 9.42, 21.87], [3.39, 11.65, 22.72], [4.75, 7.19, 23.55], [-1.99, 12.8, 10.74]]}, "run_times": ["search for forms and paths on the learned potential PET-MAD, 13 runs (107 to 128 atoms): 2 to 2,182 s each on 8 vCPUs (AMD EPYC, Intel Xeon).", "search for forms and paths on the learned potential PET-MAD, 2 runs (127 to 129 atoms): 2,036 to 4,624 s each on 16 vCPUs (AMD EPYC).", "force constants on the learned potential PET-MAD, from which DFT's optimiser starts, 11 runs (127 to 128 atoms): 32 to 212 s each on 8 vCPUs (AMD EPYC, Intel Xeon).", "r²SCAN relaxations of forms, paths and saddles in our DFT code, 12 runs (127 to 128 atoms): 14 to 100 s each on one H100.", "r²SCAN single point, with a search for lower electronic states, in our DFT code, 23 runs (107 to 128 atoms): 45 to 75 s each on one H100.", "PBEsol stresses of the perfect crystal, for its lattice, in our DFT code (1 atoms): 5 s on 16 vCPUs (AMD EPYC).", "PBEsol single point, with a search for lower electronic states, in our DFT code, 7 runs (127 to 128 atoms): 21 to 25 s each on one H100.", "RPBE stresses of the perfect crystal, for its lattice, in our DFT code (1 atoms): 5 s on 16 vCPUs (AMD EPYC).", "RPBE single point, with a search for lower electronic states, in our DFT code, 7 runs (127 to 128 atoms): 21 to 36 s each on one H100.", "r²SCAN single point, with a search for lower electronic states, in our DFT code, 2 runs (108 to 128 atoms): 49 to 52 s each on one H200.", "PBEsol single point, with a search for lower electronic states, in our DFT code (128 atoms): 22 s on one H200.", "RPBE single point, with a search for lower electronic states, in our DFT code (128 atoms): 20 s on one H200.", "r²SCAN relaxations of forms, paths and saddles in our DFT code, 7 runs (107 to 108 atoms): 246 to 1,227 s each on 8 vCPUs (AMD EPYC, AMD EPYC 9755, Intel Xeon, Intel Xeon Platinum 8488C).", "PBEsol single point, with a search for lower electronic states, in our DFT code, 5 runs (107 to 108 atoms): 201 to 459 s each on 8 vCPUs (AMD EPYC, AMD EPYC 9755).", "RPBE single point, with a search for lower electronic states, in our DFT code, 5 runs (107 to 108 atoms): 217 to 468 s each on 8 vCPUs (AMD EPYC, AMD EPYC 9755, Intel Xeon)."]}